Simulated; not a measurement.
{"formula": "FeRh6Zn", "space_group": "P4/mmm", "property": "altermagnetism and spin splitting", "method": {"name": "r²SCAN", "program": "dft", "known_error": "Its classing of a given order agreed with a second analysis for all 137 antiferromagnets in our tests, so it is as sure as the calculated order and structure."}, "notes": ["In the calculated order, spins are parallel out to 5.35 Å, and opposed in 1/3 of the Fe–Fe pairs at 7.57 Å and in half at 8.47 Å. The real crystal's pattern can be another.", "The remaining notes are on the crystal's structure and ground state.", "r²SCAN puts the magnetic metals Cr, Fe and Co too low in energy beside many of their compounds, so one that has been made can seem unstable, most of all where that element is among its competing phases.", "r²SCAN can give a metal moments that are too large, or that the real one lacks, and can choose the wrong order."], "values": {"is_altermagnet": false, "largest_spin_moment_within_a_sphere_μB": 3.34}, "structure": {"cell": {"a": 3.784, "c": 7.576}, "sites": [["Fe", "1a", 0, 0, 0], ["Rh", "1c", 0.5, 0.5, 0], ["Rh", "1d", 0.5, 0.5, 0.5], ["Rh", "4i", 0, 0.5, 0.2467], ["Zn", "1b", 0, 0, 0.5]], "relaxed_in": "r²SCAN", "starting_structure": "a calculated one from the Alexandria database"}, "ground_state": {"method": "r²SCAN", "program": "dft", "energy_above_hull_meV_per_atom": 74, "magnetic_order": "antiferromagnetic"}, "notes_on_the_results": {"notes": ["It isn't an altermagnet, since a translation takes one spin's atoms to the other's, which makes the two spins' bands the same at every k-point. None of the orders that were searched is one."]}}